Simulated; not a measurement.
{"formula": "IrPd2Al2", "space_group": "Cmmm", "property": "Bader charges", "method": {"name": "r²SCAN, with Bader's analysis of the density", "program": "our DFT code", "known_error": "In our tests on over 100 crystals, our DFT code's and VASP's mean charges of an element differed by 0.01 e in the median, and by about 0.3 e at most, in perchlorates, where our DFT code's match a calculation with all the electrons."}, "notes": ["A Bader charge is not an oxidation state: in a salt it's usually smaller, and in an alloy it also counts how the atoms share the space.", "Our own script averages the atoms' charges, and gives any maximum of the density on a bond between two like atoms of a non-metal or metalloid to those atoms.", "Electrons between the atoms, as in an electride, count as an atom's unless the density has a maximum there.", "The values leave out spin–orbit coupling."], "structure": {"cell": {"a": 2.935, "b": 16.785, "c": 2.932}, "sites": [["Ir", "2a", 0, 0, 0], ["Pd", "4i", 0, 0.18, 0], ["Al", "4j", 0, 0.4075, 0.5]], "relaxed_in": "r²SCAN", "starting_structure": "a calculated one from the Alexandria database"}, "values": {"mean_charges_e": {"Ir": -2.37, "Pd": -0.99, "Al": 2.18}, "mean_basin_volumes_Å3": {"Ir": 22.9, "Pd": 20.0, "Al": 4.7}}, "ground_state": {"method": "r²SCAN", "program": "our DFT code", "energy_above_hull_meV_per_atom": 60, "magnetic_order": "none"}, "run_times": {"this_property": ["Our DFT code, r²SCAN single point with Bader charges (5 atoms, 1,152 k-points): 23 s on 4 vCPUs (Intel Xeon)."]}}